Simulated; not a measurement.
{"formula": "Mg4SiS6", "space_group": "Cc", "property": "electric field gradients and quadrupole couplings", "method": {"name": "r²SCAN", "program": "dft", "known_error": "In our tests on 74 crystals, 83 quadrupole couplings of various elements lay typically 10% from the measured ones, and within 25% four times in five, though small ones can be far off."}, "notes": ["The gradients are for atoms at rest. Vzz is the tensor's principal value of largest size. A coupling is the size of eQVzz/h, for the isotope's tabulated quadrupole moment Q (Stone, IAEA, INDC(NDS)-0833, 2021). A site's number counts its element's sites in the structure's order.", "The remaining notes are on the crystal's structure and ground state.", "The gap in r²SCAN is typically 20 to 30% too narrow, by our tests."], "caution": "Some of these results are doubtful; see the notes after them.", "values": {"sites": {"Mg1": {"Vzz_1e21_V_per_m2": 0.83, "asymmetry": 0.45, "Vzz_axis": "at 79° to its shortest bond (to S)", "isotope": "25Mg", "quadrupole_coupling_size_MHz": 3.99, "highest_NQR_line_MHz": 1.15}, "Mg2": {"Vzz_1e21_V_per_m2": 1.4, "asymmetry": 0.22, "Vzz_axis": "at 90° to its shortest bond (to S)", "isotope": "25Mg", "quadrupole_coupling_size_MHz": 6.74, "highest_NQR_line_MHz": 2.0}, "Mg3": {"Vzz_1e21_V_per_m2": 1.01, "asymmetry": 0.95, "Vzz_axis": "at 82° to its shortest bond (to S)", "isotope": "25Mg", "quadrupole_coupling_size_MHz": 4.87, "highest_NQR_line_MHz": 1.3}, "Mg4": {"Vzz_1e21_V_per_m2": 1.35, "asymmetry": 0.61, "Vzz_axis": "at 87° to its shortest bond (to S)", "isotope": "25Mg", "quadrupole_coupling_size_MHz": 6.47, "highest_NQR_line_MHz": 1.83}, "Si": {"Vzz_1e21_V_per_m2": 0.79, "asymmetry": 0.81}, "S1": {"Vzz_1e21_V_per_m2": 8.42, "asymmetry": 0.3, "isotope": "33S", "quadrupole_coupling_size_MHz": 14.1, "highest_NQR_line_MHz": 7.17}, "S2": {"Vzz_1e21_V_per_m2": 9.23, "asymmetry": 0.42, "isotope": "33S", "quadrupole_coupling_size_MHz": 15.5, "highest_NQR_line_MHz": 7.96}, "S3": {"Vzz_1e21_V_per_m2": 8.38, "asymmetry": 0.2, "isotope": "33S", "quadrupole_coupling_size_MHz": 14.1, "highest_NQR_line_MHz": 7.08}, "S4": {"Vzz_1e21_V_per_m2": 0.86, "asymmetry": 0.71, "isotope": "33S", "quadrupole_coupling_size_MHz": 1.44, "highest_NQR_line_MHz": 0.781}, "S5": {"Vzz_1e21_V_per_m2": 9.26, "asymmetry": 0.42, "isotope": "33S", "quadrupole_coupling_size_MHz": 15.5, "highest_NQR_line_MHz": 7.99}, "S6": {"Vzz_1e21_V_per_m2": 1.7, "asymmetry": 0.88, "isotope": "33S", "quadrupole_coupling_size_MHz": 2.86, "highest_NQR_line_MHz": 1.6}}}, "structure": {"cell": {"a": 12.115, "b": 6.878, "c": 12.183, "beta": 110.7}, "sites": [["Mg", "4a", 0, 0.0857, 0], ["Mg", "4a", 0.1338, 0.3139, 0.3487], ["Mg", "4a", 0.3211, 0.385, 0.6918], ["Mg", "4a", 0.3477, 0.1105, 0.0028], ["Si", "4a", 0.0698, 0.2233, 0.7528], ["S", "4a", 0.1182, 0.472, 0.6771], ["S", "4a", 0.1373, 0.032, 0.206], ["S", "4a", 0.1434, 0.2693, 0.9368], ["S", "4a", 0.3236, 0.2433, 0.5073], ["S", "4a", 0.3843, 0.2693, 0.1959], ["S", "4a", 0.4514, 0.277, 0.8871]], "relaxed_in": "r²SCAN", "starting_structure": "a calculated one from the Alexandria database"}, "ground_state": {"method": "r²SCAN", "program": "dft", "energy_above_hull_meV_per_atom": 44, "magnetic_order": "none"}, "notes_on_the_results": {"notes": ["Where the asymmetry is near 1, Vzz's sign and axis say little."]}, "run_times": {"this_property": ["r²SCAN single point with electric field gradients (22 atoms, 100 k-points): 12 s on 16 vCPUs (AMD EPYC)."]}}